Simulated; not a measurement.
{"formula": "Te", "space_group": "P3_121", "property": "relaxed structure and ground state", "method": {"name": "B3LYP", "program": "dft", "in_general": "The crystal is relaxed with density functional theory in a plane-wave PAW code, using B3LYP, a hybrid functional that was fitted to molecules, with a fifth of exact exchange, with spin. DFT starts from a learned potential's guess (PET-MAD or PET-OMat) where that lies near the starting structure, and from the starting structure too where the guess goes far. A few collinear magnetic orders are tried wherever a moment survives, and the relaxation keeps the starting symmetry unless such an order lowers it. All this is at 0 K, for perfectly ordered crystals, without zero-point energy, spin–orbit coupling, a Hubbard U or long-range dispersion forces. Here r²SCAN relaxes each crystal first and searches its magnetic orders. B3LYP then relaxes it again on a coarser k-mesh, and its energy is corrected to the usual mesh by the change that r²SCAN shows between the two. In HSE06, where we tested it, that leaves an error of about 2 meV per atom in an insulator, and up to 20 in a metal. Where both functionals give a crystal no moments and a gap of over 0.15 eV, and r²SCAN shows that the coarser mesh displaces its structure, that is corrected in the same way.", "caveats": ["Spin–orbit coupling, which is left out, may narrow this gap. In our tests on 257 tellurides, pooled over methods from PBE and r²SCAN to hybrids and G₀W₀, it took 0.2 eV off the gap in the median, and up to 0.6."]}, "caution": "Some of these results are doubtful; see the notes after them.", "values": {"volume_Å3_per_atom": 49.32, "density_g_per_cm3": 4.3, "formation_energy_eV_per_atom": 0.0, "band_gap_eV": 2.12, "least_direct_gap_eV": 2.32, "magnetic_order": "none"}, "structure": {"cell": {"a": 5.454, "c": 5.743}, "sites": [["Te", "3a", 0.2124, 0, "1/3"]], "relaxed_in": "B3LYP", "starting_structure": "a measured one from the Crystallography Open Database", "before_relaxation": {"space_group": "P3_121", "cell": {"a": 4.457, "c": 5.929}, "sites": [["Te", "3a", 0.2633, 0, "1/3"]]}}, "measured": ["Measured at an unlisted temperature: a = 4.457 Å and c = 5.929 Å (Cherin and Unger, Acta Crystallographica 23, 670, 1967; COD 2310839). The relaxed volume is 45.0% larger. In the measured cell, the relaxed fractional coordinates put every atom within 0.23 Å of its measured place."], "notes_on_the_results": {"notes": ["Relaxed Te: space group P3_121, 3 atoms in the primitive cell, 49.32 Å³ per atom, 4.30 g/cm³", "Neighbours: Te has 2 Te at 2.77 Å (102° apart).", "The strongest bonds, judged by their lengths, form chains, and the shortest contact between those is Te–Te at 4.30 Å.", "Formation energy: 0.000 eV per atom, from trigonal Te (space group P3_121).", "Magnetism: no moments.", "r²SCAN had relaxed the crystal to 36.42 Å³ per atom.", "Band gap (B3LYP): 2.12 eV, indirect, from L to H. The least direct gap is 2.32 eV, at a point near k = (0.37, 0.26, 0.5). Spin–orbit coupling, which is left out, may narrow this gap. In our tests on 257 tellurides, pooled over methods from PBE and r²SCAN to hybrids and G₀W₀, it took 0.2 eV off the gap in the median, and up to 0.6. On this structure r²SCAN's gap is 1.34 eV, and its least direct gap is 1.52 eV. Here k is in the reciprocal axes of the conventional cell."], "on_the_method": {"caveats": ["Its layers, chains or molecules are all but unbound in this functional, so its volume probably depends on where the relaxation stopped."]}}, "run_times": {"this_calculation": ["r²SCAN single point, 3 runs (3 atoms): from 4 s (4×4×4 k-mesh) to 9 s (384 k-points) on 4 vCPUs, summing to 20 s.", "r²SCAN relaxation, 2 runs (3 atoms): 11 s (240 k-points, 6 steps) and 12 s (448 k-points, 4 steps) on 4 vCPUs (Intel Xeon).", "B3LYP relaxation, 2 runs (3 atoms): 12 s (4×4×4 k-mesh, 2 steps) and 40 s (100 k-points, 10 steps) on 16 vCPUs (AMD EPYC).", "r²SCAN single point with band energies, 5 runs (3 atoms, 72 k-points): from 6 s (bands at 21 k-points) to 10 s (bands at 49 k-points) on 4 vCPUs, summing to 42 s.", "B3LYP single point with band energies (3 atoms, 5×5×5 k-mesh, bands at 4 k-points): 22 s on 16 vCPUs (AMD EPYC).", "Together these used 25 vCPU-minutes."]}}